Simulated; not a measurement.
{"formula": "Zr2SbP", "space_group": "P6_3/mmc", "property": "Seebeck coefficient against doping and temperature", "of": {"carriers": "electrons"}, "method": {"name": "Boltzmann equation at a constant relaxation time, on r²SCAN's bands with spin–orbit coupling", "program": "The DFT code and BoltzTraP2 26.3.1", "known_error": "In our tests on six undoped semimetals at 300 K, it had the wrong sign in four, and missed the measured coefficients by 9 to 177 μV/K. In later tests with the DFT code on ScAs and WSi₂, whose bands overlap by over 1 eV, it had the right signs, and missed their small coefficients by up to 7 μV/K. Our only test on a doped crystal whose bands overlap by over 0.1 eV in r²SCAN was Cu₃SbSe₄, which is really a semiconductor, and there it missed measured coefficients by up to 340 μV/K."}, "notes": ["Each mass is that of one parabolic band with as many electrons and the same conductivity or Seebeck coefficient. Those are of the electrons alone, and count the undoped crystal's own among them.", "The values without an axis are for grains of all orientations side by side.", "While one sign of carrier conducts, the coefficient depends on how the relaxation time changes with energy, and not on its length. The second set of values has scattering in proportion to the density of states, which in doped crystals missed measurements by more, nearly always falling short, and sometimes had the wrong sign. Among undoped semimetals it had the measured sign in CoSi, NbP, NbAs, TaAs and ScAs, but on r²SCAN's bands not in Fe₂VAl.", "Doping only moves the Fermi level in the static crystal's bands, which is crude at 10²¹ per cm³. Phonon drag and polarons are left out, and whether the crystal can be so doped or so heated isn't calculated."], "caution": "Some of these results are doubtful; see the notes after them.", "values": {"seebeck_coefficient_microvolt_per_K": null}, "structure": {"cell": {"a": 3.843, "c": 13.328}, "sites": [["Zr", "4f", "1/3", "2/3", 0.6029], ["Sb", "2c", "1/3", "2/3", 0.25], ["P", "2a", 0, 0, 0]], "relaxed_in": "r²SCAN", "starting_structure": "a calculated one from the Materials Project"}, "ground_state": {"method": "r²SCAN", "program": "dft", "energy_above_hull_meV_per_atom": 0, "magnetic_order": "none"}, "notes_on_the_results": {"notes": ["The interpolation puts a band edge 46 meV beyond every calculated level, which is more than our check allows. So the figures are only a guide, and aren't counted as this crystal's values.", "The undoped crystal's own electrons and holes change the coefficient by 10 μV/K or more up to 10²¹ per cm³ at 300 K, up to 10²¹ at 600 K and up to 10²¹ at 900 K, and the second set's often at heavier doping and lower temperature too. Those values hang on the overlap, and on giving electrons and holes the same relaxation time. r²SCAN can close a real gap. HSE06 gives these bands no gap.", "The bands have an overlap of 0.73 eV, against an overlap of 0.81 eV without spin–orbit coupling. A narrow gap or an overlap can change much with the method, and these results with it.", "Within 0.3 eV of their bottom, the conduction bands have minima at a point near k = (0.19, 0.19, 0) (6 valleys), at a point near k = (0, 0, 0.14) (2 valleys, 0.02 eV higher) and at a point near k = (0.1, 0.1, 0.22) (12 valleys, 0.09 eV higher). Here k is in the reciprocal axes of the conventional cell. Valleys with a barrier of under 15 meV between them count as one.", "BoltzTraP2 interpolated the bands from 633 k-points that symmetry leaves distinct, and misses further points in and around the overlap by about 3 meV.", "If the real crystal has a gap, even HSE06 may leave it too narrow or closed, since the structure was relaxed without one, which can move the bonds that set it.", "The undoped values hang on the overlap, and the coefficient above all on the assumption that electrons and holes have the same relaxation time.", "The highest power factor is sought among the dopings of 10¹⁷ to 10²¹ per cm³ that give the coefficient the carriers' own sign, and leave the Fermi level within 0.5 eV of the overlap. At 300, 600 and 900 K it is still rising at one of those limits. At 300, 600 and 900 K its coefficient is under 100 μV/K in size, so the carriers' own conduction of heat would leave a poor thermoelectric."]}, "run_times": {"this_property": ["r²SCAN+SOC single point with band energies, 4 runs (8 atoms, 484 k-points): from 17 s (bands at 28 k-points) to 43 s (bands at 249 k-points) on 16 vCPUs (AMD EPYC), summing to 2.2 min.", "BoltzTraP2, band interpolation and Boltzmann transport (8 atoms, 13 bands, 633 irreducible k-points): 30 s on 4 vCPUs (AMD EPYC).", "BoltzTraP2, band interpolation and search for valleys (8 atoms, 13 bands, 633 irreducible k-points): 23 s on 4 vCPUs (AMD EPYC).", "Together these used 38 vCPU-minutes."]}}